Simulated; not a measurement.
{"formula": "Ti2MnCo9", "space_group": "R3m", "property": "magnetocrystalline anisotropy and orbital moments", "method": {"name": "r²SCAN with spin–orbit coupling, in the projected form, by second variation, summed by tetrahedra, without the spins' canting", "program": "dft", "known_error": "On 20 ferromagnetic metals in our tests, given their measured structures and orders, it had the measured easy direction for 16 and the anisotropy constant within a factor of two for 10, but another order can reverse its sign. r²SCAN has no unique form for spins that can tilt. On 60 random magnets with small cells, in the DFT code but with smearing, older PAW data and coarser k-meshes, the spin–orbit part in its multicollinear form, which we trust less, differed from the projected form's by a median of 21%, and had the other sign for 6."}, "notes": ["The anisotropy is for 0 K, and includes the dipolar energy. We haven't tested the orbital moments against measurements.", "An element's sites are numbered as they come in the structure.", "The remaining notes are on the crystal's structure and ground state.", "r²SCAN puts the magnetic metals Cr, Fe and Co too low in energy beside many of their compounds, so one that has been made can seem unstable, most of all where that element is among its competing phases.", "r²SCAN can give a metal moments that are too large, or that the real one lacks, and can choose the wrong order."], "values": {"anisotropy_constant_MJ_per_m3": -1.06, "anisotropy_energy_meV_per_magnetic_atom": -0.093, "easy_plane_at_right_angles_to": "c", "direction_is_clear_of_the_k_point_error": true, "field_that_turns_it_out_of_the_plane_T": 2.2, "spin_magnetisation_T": 1.23, "orbital_moments_μB": {"spins along c": {"Ti1": -0.013, "Ti2": -0.018, "Mn": 0.017, "Co1": 0.064, "Co2": 0.079, "Co3": 0.057}, "spins along a": {"Ti1": -0.02, "Ti2": -0.016, "Mn": 0.014, "Co1": 0.072, "Co2": 0.087, "Co3": 0.067}}}, "structure": {"cell": {"a": 5.061, "c": 18.969}, "sites": [["Ti", "3a", 0, 0, 0], ["Ti", "3a", 0, 0, 0.2322], ["Mn", "3a", 0, 0, 0.4374], ["Co", "9b", 0.1632, 0.8368, 0.5549], ["Co", "9b", 0.1646, 0.8354, 0.7828], ["Co", "9b", 0.174, 0.826, 0.3339]], "relaxed_in": "r²SCAN", "starting_structure": "a calculated one, made by putting other elements into a structure from the Materials Project or the Crystallography Open Database and relaxing it with the learned potential PET-OMat"}, "ground_state": {"method": "r²SCAN", "program": "dft", "energy_above_hull_meV_per_atom": 152, "magnetic_order": "ferrimagnetic"}, "notes_on_the_results": {"notes": ["Spin–orbit coupling is added to the collinear state by second variation. In r²SCAN the spin moments within atomic spheres are Ti1 −0.67, Ti2 −0.71, Mn 3.37, Co1 1.63, Co2 1.75, Co3 1.40 μB. The magnetic atoms are taken to be those of Mn, Co1, Co2 and Co3.", "The spins lie in the plane at right angles to c. Along c they cost 0.093 meV per magnetic atom more, so K = −1.06 MJ/m³, to within about 0.03 from the k-points and how they are summed.", "In meV per magnetic atom, the energy along a less that along c is made of −0.089 from spin–orbit coupling in second variation with smearing, +0.003 from removing the smearing and −0.006 from the dipolar fields between the atoms (without a sample's shape). Half the change in each element's spin–orbit energy is Ti +0.000, Mn +0.008, Co −0.096. That splits what two elements cause together equally between them, and would add up to the first part if second order were exact.", "Orbital moments are means over a site's atoms, projected on orthogonalised (Löwdin) atomic orbitals, in second variation, and positive where parallel to the atom's spin.", "As a magnet it has no easy axis, and so no magnetic hardness.", "The dipolar part is summed over the spin density of the run without spin–orbit coupling. It leaves out each atom's field on itself, taking an atom to be all the points that lie nearest to it.", "In its projected form, r²SCAN sees the spin density only along the direction that is being tested, so a tilt of the spins away from that direction has no exchange field. Symmetry lets the spins cant when they lie along some of these directions. The projected form leaves out the energy of that canting, which can exceed the whole anisotropy, and reverse its sign.", "The finest k-mesh has 2,560 points. The directions' energies are summed on it by tetrahedra, which have no smearing but converge more slowly with the k-mesh. The density, the spin and orbital moments and the elements' shares have a Gaussian smearing of 0.1 eV. The PAW data and the cutoff, of 561 eV, are the defaults of the DFT code."]}, "run_times": {"this_property": ["r²SCAN single point (12 atoms, 320 k-points, spin-polarised): 74 s on 4 vCPUs (Intel Xeon).", "NumPy and SciPy, dipolar sum over the spin density: 9 s on 4 vCPUs (Intel Xeon).", "r²SCAN single point with force-theorem magnetic anisotropy, continued from the converged state (12 atoms, 320 k-points, 2,560-point k-mesh for the non-self-consistent bands, spin-polarised): 11 min on 4 vCPUs (Intel Xeon).", "Together these used 48 vCPU-minutes."]}}